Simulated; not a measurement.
{"formula": "Sc2Rh3Zn", "space_group": "P-3m1", "property": "optical response and colour of a metal", "method": {"name": "r²SCAN", "program": "dft", "known_error": "In our tests on 21 metals, its reflectance near 633 nm missed the measured one by 4 percentage points in the median, but by 19 to 28 in copper, TiN and AuAl₂, and in an earlier test by 38 in VN."}, "notes": ["The spectrum is that of independent particles, without local fields or spin–orbit coupling. The free electrons' damping isn't calculated, but taken as 0.1 eV. The transitions between bands are smeared by 0.1 eV, and their lifetimes, which would smooth peaks and dips, are left out.", "A reflectance is a flat surface's at normal incidence, and the colour is that of its mirror reflection in daylight. They and ε are means over polarisations. The film is free-standing and has that mean ε, and the sunlight is AM1.5G. The sphere is far smaller than the wavelength, and a value for a range is a mean over photon energy. The dip is the lowest clear local minimum from 390 to 750 nm, and its place is only rough.", "The lowest plasmon is taken as the first energy at which ε₁ rises through zero with an ε₂ under 2, or under 5 if that zero is sharp. The strongest peak of energy loss can lie far higher. Over 8 eV ε₁ often grazes zero, so the plasmon can be many eV wide, and another zero could have counted. Its energy hasn't been tested against measurement."], "values": {"unscreened_plasma_energy_of_free_electrons_eV": 4.58, "least_unscreened_plasma_energy_over_polarisations_eV": 4.43, "polarisation_of_plasmon_and_onset": "none, as they are those of the mean ε", "lowest_plasmon_eV": 12.26, "interband_onset_eV": null, "reflectance_percent": {"450 nm": 41, "550 nm": 50, "633 nm": 55, "650 nm": 56}, "permittivity_at_633_nm": {"ε1": -3.4, "ε2": 16}, "dip_in_reflectance": {"wavelength_nm": 400, "reflectance_percent": 37}, "interband_ε2": {"0.5 eV": 36, "0.75 eV": 45, "1 eV": 44, "1.25 eV": 34, "1.5 eV": 27, "2 eV": 16, "3 eV": 10, "5 eV": 14}, "plasmonic_quality_−ε1/ε2_at_633_nm": 0.21, "colour_CIELAB": {"L*": 76, "a*": 1, "b*": 9, "C*": 9}, "sunlight_absorbed_by_an_opaque_piece_percent": 43, "daylight_through_a_10_nm_film_percent": 31, "width_of_hyperbolic_range_eV": 0.0, "absorption_of_a_small_sphere_in_water_um2_per_um3": {"400 to 700 nm": 18, "700 to 1350 nm": 4.9}, "mean_interband_ε2_from_800_to_2500_nm": 40}, "structure": {"cell": {"a": 4.444, "c": 5.365}, "sites": [["Sc", "2d", "1/3", "2/3", 0.1856], ["Rh", "1a", 0, 0, 0], ["Rh", "2d", "1/3", "2/3", 0.6728], ["Zn", "1b", 0, 0, 0.5]], "relaxed_in": "r²SCAN", "starting_structure": "a calculated one from the Alexandria database"}, "ground_state": {"method": "r²SCAN", "program": "dft", "energy_above_hull_meV_per_atom": 0, "magnetic_order": "none"}, "notes_on_the_results": {"notes": ["The free electrons' plasma energy is 4.58 eV (4.7 across c and 4.4 along c). The mean ε₁ first rises through zero at 2.45 eV, but with an ε₂ of 12 that is too damped to count as a plasmon. The lowest zero that is sharp, or has little loss, is the plasmon at 12.26 eV.", "Up to 8 eV, the mean ε₂ of the transitions between bands has local peaks of 50 at 0.7 eV and 18 at 4.5 eV. It is already over 1 at 0.3 eV, the lowest energy that is looked at, so no onset is given. A clear window, in which it stays under 1 just above the plasmon, is looked for only where the plasmon lies under 5 eV.", "At 633 nm, depending on the polarisation, it reflects 53% across c and 57% along c, a contrast of 4 points.", "Between 0.5 and 5 eV, a small sphere of it in water absorbs with its most prominent peak at 2.86 eV, where its cross-section for each volume is 22 μm² per μm³ and ε is 1.1 + 12i for the polarisation that absorbs most. By 5 eV that cross-section has risen further, to 39. The sphere's plasmon needs ε₁ near −3.5 and a small ε₂.", "From 2.44 eV to 2.66 eV, ε₁ is negative for one polarisation and positive for another, and that is the widest of several such stretches. But to count as hyperbolic it has to be larger in size than ε₂ in both, and no such range is 0.05 eV wide. Within that stretch it comes nearest at 2.46 eV, where ε is 0.29 + 11i across c and −0.31 + 14i along c."]}, "run_times": {"this_property": ["r²SCAN single point with independent-particle optics (6 atoms, 800 k-points, 97 bands, k·p interpolation between the k-points): 67 s on 4 vCPUs (AMD EPYC)."]}}